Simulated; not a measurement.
{"material": "amorphous SiO₂/largely crystalline HfO₂ with an oxide layer of 75% Sr and 25% Nb", "family": "dipole layers between amorphous silica and largely crystalline hafnia", "design": {"dopant": "Nb", "codopant": "Sr", "share": 75}, "added_cations_1e14_per_cm2": {"Nb": 1.81, "Sr": 5.44}, "method": "Learned potentials made this structure. NEP89 quenched the two films, and PET-MAD relaxed them, and then, with every mass set to 25 u, melted the middle of the stack at 5000 K, held it at 3200 K for 4.5 ps, cooled it to 1400 K in 9 ps and then to 100 K, and relaxed it. r²SCAN at 500 eV (PAW, Γ point, dipole correction) then relaxed it for up to 12 steps, towards 0.12 eV/Å. Atoms tagged 0 stayed where the potentials put them, and those tagged 2 moved as one body. The undoped stacks' and crystalline oxides' values were calculated beforehand in the DFT code, with the same PAW files. A threshold shift is the vacuum step of a blank, which is the same stack with a layer of HfO₂, less this stack's.", "check_against_measurements": "This method missed its check: for six elements, differences between mean shifts were 0.32 V off, where 0.25 was allowed and predicting no change gives 0.44. That supports a large change's direction, and not its size. The other quantities are unchecked. No measured shift was compared for Nb. Measured with Sr alone, in other stacks: the most negative of five caps of unknown dose (Kirsch et al., Applied Physics Letters, 2008), whose shifts were 0.25 to 0.6 V in size (Sivasubramani et al., VLSI Symposium 2007).", "limits": "There is no silicon channel, gate metal or fixed charge, and the layer was put at the interface by hand. The potentials have no explicit long-range electrostatics. PET-MAD's energies favour large dipoles more than r²SCAN's do, so it probably exaggerates differences between layers. The slab's free faces can set its gap. The melt's height is fixed by an assumed volume for each oxide, which the added thickness mostly repeats.", "note": "This is one small glass. Its step scatters from glass to glass by 0.6 to 1.2 V, depending on the layer, so only the mean of many is a prediction. A state's shares are as the DFT code divides it among the atoms, and another division would give other shares.", "zero_of_the_shifts": "The blank only adds HfO₂ to HfO₂, which should shift nothing, yet its vacuum step lies 0.26 ± 0.05 V from that of the stack with no layer, for an unknown cause. So the zero of these shifts is unsure by about that much, and those from the blank were mostly more negative than the measured ones.", "threshold_shift_of_all_cells_V": {"mean": -0.974, "standard_error": 0.083, "cells": 128, "mean_from_the_stack_with_no_layer": -0.709}, "r2SCAN": {"vacuum_step_hafnia_less_silica_eV": -0.113, "slab_gap_eV": 3.072, "highest_filled_state_shares": {"O": 0.95, "Si": 0.0, "Hf": 0.04, "Sr": 0.01, "Nb": 0.0}, "lowest_empty_state_shares": {"O": 0.31, "Si": 0.03, "Hf": 0.0, "Sr": 0.0, "Nb": 0.66}, "threshold_shift_V": -1.513, "largest_force_left_eV_per_angstrom": 0.092, "dopants": {"Nb": {"effective_coordination_number": 4.65, "oxygen_bond_angstrom": 1.943, "share_of_its_oxygens_on_Si": 0.45, "share_of_its_oxygens_on_Hf": 0.45}, "Sr": {"effective_coordination_number": 5.46, "oxygen_bond_angstrom": 2.516, "share_of_its_oxygens_on_Si": 0.48, "share_of_its_oxygens_on_Hf": 0.52}}, "Si_O_Si_bridges": 43, "oxygens_on_one_Si": 11, "O_O_bonds": 0}, "structure_from_the_learned_potentials": {"cell_angstrom": [10.5, 10.5, 29.0], "elements": "O Si O O O O O O O O O O O Si Si Si O O Si Si O O O O Si Si O Si Si O Si O Si O O O O Si O Si Si O O O Si O O O O O Si O O O O O O O Si O Si O Si O O Si Si Si Si O O O O Hf O O O Hf O O O Hf O O Hf O O Hf Hf O O Hf O O O O Hf O O O O Hf Hf O Hf O Hf Hf O Hf O O O Hf O O Hf O O Hf O O O Hf Hf O Hf O O O O Hf Hf O O Hf O O O O O Hf O O O Sr O Sr Nb O Nb Sr Sr O Sr O O O O O O O Sr", "tags": "1001100011101111001100100000111001101100011111010110100111100001110011001211212221112211222111111221212222212112122211212211211122122112211122211111111111111111111", "positions_angstrom": [[0.268, 9.756, 11.48], [8.002, 7.991, 5.951], [7.133, 3.147, 7.322], [7.908, 6.484, 9.376], [2.739, 5.67, 10.75], [8.863, 3.274, 5.414], [6.727, 7.056, 5.564], [1.797, 2.548, 8.401], [9.379, 7.814, 12.755], [5.014, 6.373, 9.716], [4.802, 3.443, 11.892], [3.029, 1.208, 6.487], [0.427, 6.338, 11.391], [7.85, 0.579, 13.382], [1.856, 5.149, 14.591], [1.83, 7.011, 10.958], [7.755, 9.486, 5.289], [6.931, 1.698, 5.065], [4.319, 8.084, 12.01], [4.746, 10.336, 14.038], [6.109, 5.636, 7.697], [7.339, 0.576, 7.426], [0.257, 2.288, 10.471], [2.779, 5.827, 8.303], [5.842, 5.8, 6.11], [6.678, 1.872, 8.192], [9.803, 2.257, 7.87], [6.895, 0.259, 5.867], [4.121, 10.26, 9.795], [0.147, 9.528, 16.344], [10.083, 6.275, 12.769], [10.271, 7.116, 8.082], [10.006, 3.238, 6.551], [4.627, 9.988, 15.656], [6.562, 4.405, 10.185], [5.298, 10.439, 5.869], [4.826, 8.924, 13.267], [5.361, 3.006, 10.381], [10.113, 4.796, 6.997], [2.876, 5.554, 6.703], [8.895, 7.682, 8.741], [6.781, 2.118, 9.785], [4.939, 6.583, 12.324], [4.202, 3.804, 9.451], [9.293, 9.048, 11.621], [0.05, 2.04, 15.996], [8.03, 8.326, 7.536], [2.439, 4.061, 13.454], [1.516, 6.285, 6.118], [8.081, 2.1, 12.961], [1.135, 9.685, 10.08], [4.183, 9.732, 8.035], [4.569, 1.263, 10.399], [0.881, 2.665, 5.902], [4.234, 6.1, 5.979], [9.083, 8.592, 10.063], [3.512, 0.748, 13.633], [2.563, 10.414, 10.316], [3.744, 5.368, 9.515], [3.01, 3.944, 6.51], [10.464, 6.344, 6.658], [6.355, 4.455, 5.295], [4.367, 0.51, 7.073], [1.294, 4.515, 15.958], [0.473, 0.121, 8.918], [6.464, 5.74, 9.266], [2.219, 2.569, 6.821], [7.271, 3.165, 5.709], [0.441, 1.793, 8.976], [4.693, 8.974, 10.656], [9.401, 7.14, 5.652], [5.075, 1.674, 7.975], [7.409, 10.058, 20.037], [9.268, 10.146, 23.507], [2.089, 2.288, 18.106], [1.868, 7.318, 18.121], [5.768, 8.683, 22.113], [9.355, 6.174, 19.702], [2.268, 0.906, 21.927], [2.269, 3.431, 22.115], [7.518, 0.94, 23.883], [7.504, 8.75, 18.495], [0.513, 2.012, 20.348], [9.214, 7.482, 18.114], [7.517, 7.564, 22.403], [4.016, 6.19, 23.874], [3.89, 10.124, 20.039], [4.067, 3.084, 18.295], [2.268, 10.148, 23.508], [4.019, 8.998, 23.934], [9.266, 0.9, 21.924], [5.607, 0.543, 19.926], [7.661, 2.169, 20.283], [7.797, 4.865, 19.769], [2.168, 10.072, 18.002], [7.543, 7.355, 20.247], [9.346, 0.828, 19.906], [4.018, 0.94, 23.878], [2.268, 8.681, 22.116], [4.448, 1.969, 16.51], [5.769, 6.157, 21.922], [2.156, 6.097, 19.653], [4.018, 2.315, 22.408], [9.268, 3.426, 22.118], [5.768, 4.899, 23.504], [7.515, 3.75, 23.933], [4.016, 7.566, 22.405], [0.302, 3.514, 17.451], [7.517, 8.998, 23.93], [7.583, 3.311, 18.529], [3.12, 4.755, 18.618], [0.519, 3.747, 23.933], [6.119, 7.263, 18.128], [5.769, 10.149, 23.507], [9.27, 8.677, 22.115], [0.515, 6.188, 23.883], [9.249, 0.593, 16.491], [3.279, 5.976, 14.614], [9.271, 6.15, 21.922], [2.182, 0.773, 19.714], [2.262, 6.154, 21.924], [4.019, 3.749, 23.933], [0.56, 10.024, 19.983], [0.553, 8.855, 18.307], [0.517, 7.561, 22.408], [7.453, 1.805, 16.281], [5.928, 6.058, 19.672], [9.224, 10.04, 18.318], [0.518, 8.997, 23.935], [7.517, 6.191, 23.875], [4.021, 2.191, 20.128], [2.268, 4.898, 23.506], [7.517, 2.313, 22.409], [5.995, 1.851, 18.374], [4.056, 6.918, 20.117], [0.518, 2.312, 22.407], [5.768, 3.432, 22.113], [5.682, 9.956, 18.113], [0.466, 7.32, 20.29], [0.355, 4.915, 19.096], [5.77, 0.906, 21.926], [9.268, 4.898, 23.507], [0.516, 0.938, 23.879], [9.338, 2.052, 18.258], [5.706, 4.557, 14.307], [3.965, 8.342, 17.666], [8.108, 10.024, 12.108], [8.034, 3.728, 14.785], [5.928, 0.702, 16.647], [8.891, 0.045, 14.499], [4.381, 4.987, 13.253], [8.712, 3.427, 11.08], [2.576, 2.076, 11.839], [7.511, 9.631, 16.534], [2.244, 0.879, 15.905], [0.628, 6.172, 14.039], [2.69, 7.866, 12.046], [6.286, 0.46, 13.99], [9.005, 5.126, 12.883], [1.495, 8.113, 9.794], [5.732, 4.374, 18.463], [8.866, 4.251, 17.158], [9.079, 8.108, 15.328]]}, "structure_after_r2SCAN": {"cell_angstrom": [10.5, 10.5, 29.0], "elements": "O Si O O O O O O O O O O O Si Si Si O O Si Si O O O O Si Si O Si Si O Si O Si O O O O Si O Si Si O O O Si O O O O O Si O O O O O O O Si O Si O Si O O Si Si Si Si O O O O Hf O O O Hf O O O Hf O O Hf O O Hf Hf O O Hf O O O O Hf O O O O Hf Hf O Hf O Hf Hf O Hf O O O Hf O O Hf O O Hf O O O Hf Hf O Hf O O O O Hf Hf O O Hf O O O O O Hf O O O Sr O Sr Nb O Nb Sr Sr O Sr O O O O O O O Sr", "tags": "1001100011101111001100100000111001101100011111010110100111100001110011001211212221112211222111111221212222212112122211212211211122122112211122211111111111111111111", "positions_angstrom": [[0.363, 9.787, 11.379], [8.002, 7.991, 5.951], [7.133, 3.147, 7.322], [7.927, 6.486, 9.374], [2.783, 5.738, 10.749], [8.863, 3.274, 5.414], [6.727, 7.056, 5.564], [1.797, 2.548, 8.401], [9.423, 7.978, 12.686], [5.024, 6.415, 9.679], [4.87, 3.524, 11.878], [3.029, 1.208, 6.487], [0.478, 6.554, 11.247], [7.99, 0.809, 13.186], [1.986, 5.376, 14.452], [1.936, 7.132, 10.885], [7.755, 9.486, 5.289], [6.931, 1.698, 5.065], [4.417, 8.197, 11.986], [4.892, 10.539, 13.874], [6.109, 5.636, 7.697], [7.339, 0.576, 7.426], [0.268, 2.275, 10.45], [2.779, 5.827, 8.303], [5.842, 5.8, 6.11], [6.678, 1.872, 8.192], [9.803, 2.257, 7.87], [6.895, 0.259, 5.867], [4.177, 10.338, 9.786], [0.38, 9.9, 16.117], [10.164, 6.469, 12.639], [10.271, 7.116, 8.082], [10.006, 3.238, 6.551], [4.806, 10.328, 15.506], [6.572, 4.436, 10.16], [5.298, 10.439, 5.869], [4.912, 9.05, 13.237], [5.399, 3.038, 10.383], [10.113, 4.796, 6.997], [2.876, 5.554, 6.703], [8.895, 7.682, 8.741], [6.814, 2.159, 9.766], [5.068, 6.712, 12.242], [4.215, 3.83, 9.452], [9.352, 9.179, 11.53], [0.24, 2.408, 15.769], [8.03, 8.326, 7.536], [2.546, 4.218, 13.393], [1.516, 6.285, 6.118], [8.187, 2.336, 12.775], [1.23, 9.736, 9.993], [4.183, 9.732, 8.035], [4.626, 1.336, 10.394], [0.881, 2.665, 5.902], [4.234, 6.1, 5.979], [9.098, 8.642, 10.008], [3.636, 0.906, 13.434], [2.615, 10.525, 10.256], [3.767, 5.392, 9.509], [3.01, 3.944, 6.51], [10.464, 6.344, 6.658], [6.355, 4.455, 5.295], [4.367, 0.51, 7.073], [1.462, 4.856, 15.864], [0.52, 0.13, 8.832], [6.468, 5.769, 9.258], [2.219, 2.569, 6.821], [7.271, 3.165, 5.709], [0.448, 1.783, 8.959], [4.784, 9.074, 10.626], [9.401, 7.14, 5.652], [5.075, 1.674, 7.975], [7.658, 10.554, 19.802], [9.512, 10.664, 23.243], [2.325, 2.693, 17.85], [2.1, 7.73, 17.854], [6.012, 9.201, 21.85], [9.588, 6.633, 19.466], [2.512, 1.424, 21.663], [2.513, 3.949, 21.852], [7.763, 1.458, 23.619], [7.738, 9.204, 18.282], [0.734, 2.521, 20.046], [9.445, 7.896, 17.855], [7.762, 8.082, 22.14], [4.261, 6.709, 23.611], [4.139, 10.613, 19.822], [4.288, 3.535, 18.017], [2.513, 10.666, 23.244], [4.264, 9.517, 23.671], [9.51, 1.418, 21.66], [5.852, 1.038, 19.68], [7.875, 2.656, 20.036], [8.014, 5.349, 19.54], [2.406, 10.481, 17.797], [7.786, 7.845, 19.994], [9.572, 1.273, 19.657], [4.263, 1.458, 23.615], [2.513, 9.199, 21.852], [4.657, 2.365, 16.237], [6.013, 6.675, 21.658], [2.384, 6.536, 19.398], [4.262, 2.834, 22.144], [9.512, 3.944, 21.855], [6.013, 5.418, 23.24], [7.759, 4.268, 23.67], [4.261, 8.085, 22.141], [0.498, 3.851, 17.335], [7.761, 9.516, 23.666], [7.781, 3.792, 18.32], [3.318, 5.176, 18.37], [0.764, 4.265, 23.67], [6.381, 7.689, 17.87], [6.013, 10.667, 23.243], [9.514, 9.196, 21.852], [0.76, 6.706, 23.62], [9.461, 0.936, 16.229], [3.411, 6.19, 14.447], [9.516, 6.668, 21.659], [2.421, 1.228, 19.481], [2.507, 6.673, 21.661], [4.263, 4.268, 23.669], [0.795, 10.504, 19.769], [0.8, 9.276, 18.117], [0.762, 8.079, 22.145], [7.655, 2.102, 15.935], [6.167, 6.526, 19.43], [9.474, 10.445, 18.094], [0.763, 9.515, 23.671], [7.762, 6.709, 23.611], [4.276, 2.679, 19.855], [2.512, 5.417, 23.243], [7.761, 2.831, 22.145], [6.238, 2.306, 18.076], [4.288, 7.374, 19.821], [0.763, 2.83, 22.144], [6.012, 3.951, 21.849], [5.917, 10.391, 17.909], [0.701, 7.817, 20.003], [0.563, 5.355, 18.877], [6.015, 1.425, 21.662], [9.513, 5.416, 23.243], [0.76, 1.456, 23.615], [9.485, 2.448, 17.992], [5.86, 4.754, 14.234], [4.206, 8.754, 17.476], [8.208, 10.232, 11.921], [8.27, 4.026, 14.603], [6.122, 1.099, 16.411], [9.086, 0.302, 14.257], [4.515, 5.119, 13.188], [8.806, 3.605, 10.914], [2.587, 2.241, 11.758], [7.734, 9.986, 16.321], [2.433, 1.236, 15.702], [0.742, 6.362, 13.87], [2.786, 7.981, 11.978], [6.419, 0.655, 13.741], [9.117, 5.296, 12.683], [1.662, 8.195, 9.669], [5.936, 4.826, 18.249], [9.061, 4.659, 16.939], [9.3, 8.371, 15.263]]}, "run_times": ["melt and quench of 2 cells with the learned potential PET-MAD, 64 runs (163 atoms): 3,030 to 8,620 s each on 4 vCPUs (AMD EPYC, Intel Xeon).", "r²SCAN relaxation, 128 runs (163 atoms): 146 to 1,236 s each on 16 vCPUs (AMD EPYC, Intel Xeon).", "HSE06 single point, 4 runs (163 atoms): 432 to 804 s each on 16 vCPUs (AMD EPYC)."]}